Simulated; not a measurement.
{"formula": "CaMn4P2", "space_group": "Cmmm", "property": "relaxed structure and formation energy", "method": {"name": "r²SCAN", "program": "dft", "known_error": "On magnetic metals in our tests, it missed measured formation enthalpies by 0.08 eV per atom and volumes by 2% on average. Its competing phases and elements may have used any of our builds. Put on one zero, their energies agreed within 0.13 meV per atom in nine of ten, but about one magnetic run in fifty ended in another state."}, "notes": ["A learned potential took the relaxation's first steps, and DFT finished it. No distortion of lower symmetry was looked for, except any that an order of spins or orbitals brings, so the crystal may be unstable against one.", "The hull is built from a list of measured and predicted phases of these elements, in the same method. Most of those were relaxed by a learned potential and then loosely by DFT, which in a few left the potential's cell as it was.", "In our tests the cohesive energies of 22 transition metals missed by 0.4 eV per atom on average, and a compound carries its elements' errors in proportion.", "The states at the Fermi level are averaged over about 0.1 eV.", "A label such as Mn1 counts that element's sites, in the structure's order.", "r²SCAN can give a metal moments that are too large, or that the real one lacks, and can choose the wrong order.", "r²SCAN's large moments on Mn made several metals' volumes over 5% too large in our tests."], "caution": "Some of these results are doubtful; see the notes after them.", "structure": {"cell": {"a": 3.718, "b": 15.845, "c": 3.861}, "sites": [["Ca", "2a", 0, 0, 0], ["Mn", "4i", 0, 0.3105, 0], ["Mn", "4j", 0, 0.1932, 0.5], ["P", "4j", 0, 0.3998, 0.5]], "relaxed_in": "r²SCAN", "before_relaxation": {"source": "a calculated one from the Alexandria database", "space_group": "Cmmm", "cell": {"a": 3.816, "b": 13.036, "c": 3.786}, "sites": [["Ca", "2a", 0, 0, 0], ["Mn", "4i", 0, 0.3014, 0], ["Mn", "4j", 0, 0.1949, 0.5], ["P", "4j", 0, 0.4025, 0.5]]}}, "values": {"formation_energy_eV_per_atom": -0.582, "energy_above_hull_meV_per_atom": 124, "cohesive_energy_eV_per_atom": 3.69, "band_gap_eV": 0.0, "states_at_fermi_level_per_eV_per_atom": 0.38, "unenhanced_sommerfeld_coefficient_mJ_per_K2_per_mol_of_atoms": 0.9, "density_g_per_cm3": 4.7, "volume_Å3_per_atom": 16.25, "magnetic_order": "antiferromagnetic", "kind_of_order_is_decided_in_this_method": true, "net_moment_μB_per_formula_unit": 0.0, "dimensions_of_bonding": 3, "is_polar": false, "nearest_neighbours_Å": {"Mn–P": 2.37, "Ca–P": 3.12}, "neighbours": {"Ca": "8 P at 3.12 Å [CaP₈ cube]", "Mn1": "2 P at 2.39 Å (108° apart) and 8 Mn (2 at 2.67 and 6 at 2.68 Å)", "Mn2": "2 P at 2.37 Å and 8 Mn (2 at 2.59 and 6 at 2.68 Å)", "P": "4 Mn (2 at 2.37 and 2 at 2.39 Å) and 4 Ca at 3.12 Å"}, "shortest_distances_of_other_pairs_Å": {"Ca–Mn": 3.53, "Ca–Ca": 3.72}, "lowest_mixture_of_other_formulas": [{"formula": "CaMn2P2", "space_group": "P-3m1", "share_of_atoms": 0.714, "formation_energy_eV_per_atom": -0.989, "structure_is_from": "the Materials Project"}, {"formula": "Mn", "share_of_atoms": 0.286}], "energy_above_that_mixture_meV_per_atom": 124}, "notes_on_the_results": {"notes": ["The crystal's relaxation moved far from the starting structure.", "Through its 8 P, Ca shares faces with 4 Ca, and edges with 4 Ca. That count leaves out Mn.", "The formation energy is relative to fcc Ca, antiferromagnetic δ-Mn (lower in r²SCAN than its usual form) and black P (measured enthalpies usually start from red P or else from white P, which lies higher).", "Another structure of this formula, one from Alexandria in space group Cmmm too, with much the same sites but 2% larger in volume, lies 9 meV per atom above the crystal."]}, "run_times": {"relaxation_and_ground_state": ["The learned potential PET-OMat, first guess at the structure, which DFT may not use (7 atoms): 9 s on 4 vCPUs (AMD EPYC).", "r²SCAN single point (7 atoms, 100 k-points, spin-polarised): 70 s on 4 vCPUs (AMD EPYC 9R45).", "r²SCAN relaxation (7 atoms, 400 k-points, spin-polarised, 11 steps): 59 s on 4 vCPUs (Intel Xeon 6975P-C).", "r²SCAN relaxation (7 atoms, 320 k-points, spin-polarised, 3 steps): 11 s on 16 vCPUs (Intel Xeon).", "r²SCAN relaxation (14 atoms, 400 k-points, spin-polarised, 6 steps): 4 s on one H100 GPU.", "r²SCAN single point, 12 runs (spin-polarised, light settings): from 11 s to 45 s (both of those: 7 atoms, 320 k-points) on 4 vCPUs (AMD EPYC), summing to 4.0 min.", "r²SCAN single point, 20 runs (spin-polarised): from 7 s (14 atoms, 160 k-points, light settings) to 24 s (14 atoms, 400 k-points) on 16 vCPUs, summing to 3.5 min.", "r²SCAN single point, 2 runs (spin-polarised): 15 s (7 atoms, 800 k-points) and 18 s (14 atoms, 192 k-points, light settings) on 16 vCPUs (Intel Xeon).", "r²SCAN single point, 3 runs (spin-polarised, light settings): from 12 s (7 atoms, 384 k-points) to 1.8 min (14 atoms, 192 k-points) on 4 vCPUs, summing to 2.6 min.", "r²SCAN single point (14 atoms, 192 k-points, spin-polarised, light settings): 3 s on one H100 GPU.", "r²SCAN relaxation, 5 runs (spin-polarised): from 13 s (14 atoms, 168 k-points, 4 steps) to 24 s (14 atoms, 160 k-points, 7 steps) on 16 vCPUs (AMD EPYC), summing to 99 s.", "r²SCAN single point with band energies (14 atoms, 400 k-points, bands at 190 k-points, spin-polarised): 4 s on one H100 GPU.", "Together these used 2.2 vCPU-hours and 11 s of an H100."]}}